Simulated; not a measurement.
{"formula": "C12H18MoS6", "space_group": "P-1", "property": "orbital make-up of the electronic states", "method": {"name": "r²SCAN+rVV10, with Löwdin's projections of the states", "program": "our DFT code", "known_error": "In our tests on 61 crystals, our DFT code and VASP agreed within 0.05 eV on a centre and 1 point on a share nine times in ten, but another choice of orbitals often changes a share by 10 to 60% of itself, and typically moves a centre by 0.1 eV, or by 0.3 for an early metal's d and 0.7 for a metal's p."}, "notes": ["Our DFT code projects the states on free atoms' orbitals, made orthogonal by Löwdin's method, and our own script averages over energy, so counts and shares are approximate.", "A shell's centre is the mean energy of the middle 80% of its filled states, over all its element's atoms, and its marks are the means around their 10% and 90% points. Its count includes its share of the bonds, so a formally empty shell has one too.", "Energies are from the valence-band top, and states are counted down to −12 eV, or −17 for Mo 4d, C 2p and S 3p. A shell may have gaps between its marks, so its centre is a mean and needn't be a level. Weight in a distant band can pull a mark far out, and the centre too.", "The shares of the highest filled and the lowest empty state are means over any states that are degenerate with them. Those within 0.3 eV can differ, since a flatter band nearby can outweigh that state.", "The rest of the states lies in shells that aren't named, such as most elements' outer s, or in no orbital, as between the atoms. Most metals' empty p shells aren't projected on, so their neighbours' counts and shares take in part of that weight."], "caution": "The crystal's structure or ground state is in some doubt; see the notes after the results.", "values": {"filled_shells": {"Mo 4d": {"electrons_per_atom": 5.1, "centre_eV": -2.45, "lower_mark_eV": -7.7, "upper_mark_eV": -0.1}, "C 2p": {"electrons_per_atom": 3.2, "centre_eV": null, "lower_mark_eV": null, "upper_mark_eV": -2.2}, "H 1s": {"electrons_per_atom": 0.6, "centre_eV": -5.33, "lower_mark_eV": -8.3, "upper_mark_eV": -3.2}, "S 3p": {"electrons_per_atom": 4.1, "centre_eV": -2.91, "lower_mark_eV": -6.8, "upper_mark_eV": -0.9}}, "shares_within_0.3_eV_of_the_valence_band_top_percent": {"Mo 4d": 44, "C 2p": 26, "S 3p": 20, "H 1s": 3, "the rest": 8}, "shares_within_0.3_eV_of_the_conduction_band_bottom_percent": {"S 3p": 51, "C 2p": 26, "Mo 4d": 18, "H 1s": 3, "the rest": 3}, "shares_of_the_highest_filled_state_percent": {"Mo 4d": 55, "C 2p": 18, "S 3p": 16, "H 1s": 2, "the rest": 9}, "shares_of_the_lowest_empty_state_percent": {"S 3p": 49, "C 2p": 27, "Mo 4d": 18, "H 1s": 3, "the rest": 3}}, "structure": {"cell": {"a": 6.993, "b": 8.846, "c": 14.493, "alpha": 82.43, "beta": 83.09, "gamma": 71.64}, "sites": [["Mo", "2i", 0.2321, 0.0361, 0.2527], ["C", "2i", 0.0374, 0.7913, 0.5625], ["C", "2i", 0.124, 0.5331, 0.2472], ["C", "2i", 0.1565, 0.1944, 0.4557], ["C", "2i", 0.1427, 0.3233, 0.9533], ["C", "2i", 0.1974, 0.258, 0.5396], ["C", "2i", 0.2121, 0.6669, 0.2475], ["C", "2i", 0.2179, 0.714, 0.4994], ["C", "2i", 0.2181, 0.248, 0.046], ["C", "2i", 0.4091, 0.6394, 0.2667], ["C", "2i", 0.4277, 0.7476, 1.0086], ["C", "2i", 0.4171, 0.2155, 0.0637], ["C", "2i", 0.451, 0.5258, 0.7132], ["H", "2i", -0.022, 0.362, 0.9568], ["H", "2i", 0.0355, 0.4215, 0.7654], ["H", "2i", 0.1389, 0.4578, 0.3139], ["H", "2i", 0.0983, 0.3801, 0.5467], ["H", "2i", 0.1681, 0.1845, 0.6035], ["H", "2i", 0.1951, 0.4268, 0.9278], ["H", "2i", 0.2042, 0.4541, 0.1936], ["H", "2i", 0.1906, 0.7549, 0.4263], ["H", "2i", 0.2539, 0.5834, 0.5076], ["H", "2i", 0.1987, 0.2373, 0.901], ["H", "2i", 0.2861, 0.7651, 0.9783], ["H", "2i", 0.3081, 0.5236, 0.6917], ["H", "2i", 0.3498, 0.744, 0.5146], ["H", "2i", 0.354, 0.2568, 0.537], ["H", "2i", 0.3965, 0.8264, 0.0645], ["H", "2i", 0.4178, 0.593, 0.7745], ["H", "2i", 0.4807, 0.6247, 0.0417], ["H", "2i", 0.4814, 0.4046, 0.3417], ["S", "2i", 0.0476, 0.2034, 0.132], ["S", "2i", 0.0654, 0.8581, 0.2172], ["S", "2i", 0.0768, 0.8759, 0.6551], ["S", "2i", 0.3578, 0.0876, 0.387], ["S", "2i", 0.4925, 0.1341, 0.1723], ["S", "2i", 0.5047, 0.7963, 0.2616]], "relaxed_in": "r²SCAN+rVV10", "starting_structure": "a measured one from the Crystallography Open Database"}, "ground_state": {"method": "r²SCAN+rVV10", "program": "our DFT code", "energy_above_hull_meV_per_atom": 113, "magnetic_order": "none"}, "notes_on_the_results": {"notes": ["Part of C 2p lies far down, among the s bands, which pull its lower mark down to −11.5 eV, and can pull its centre too, which comes out at −5.68 eV, so neither is given as a value.", "The remaining notes are on the crystal's structure and ground state.", "In our tests on crystals of molecules, so narrow a gap in r²SCAN+rVV10 was typically 25 to 40% narrower than HSE06's."]}, "run_times": {"this_property": ["Our DFT code, r²SCAN+rVV10 single point with density of states (74 atoms, 36 k-points, 252-point k-mesh for the density of states): 6.2 min on 16 vCPUs (Intel Xeon)."]}}